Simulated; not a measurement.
{"formula": "SrTi4O8", "space_group": "P-1", "property": "infrared spectrum", "method": {"name": "r²SCAN+U (U = 1.4 eV on Ti), from the harmonic vibrations at Γ and the Born charges, with those charges from Berry phases, and with the electronic permittivity in HSE06", "program": "dft", "known_error": "In our tests of r²SCAN on 200 measured infrared and Raman lines of 41 crystals, half of the frequencies were within 1.6% and nine in ten within 7%, soft ones worst, but no intensity was compared with a measurement; none of those tests was on a magnet."}, "notes": ["In our tests HSE06's electronic permittivity was 5% below the measured one in MnO, and 7 to 25% below PBEsol+U's in four oxides.", "By symmetry, the optical modes are 18Ag, seen in Raman spectra alone; and 18Au, seen in infrared spectra alone.", "Only a few kinds of bond are examined in naming a mode's motion, so it may also stretch others.", "The magnetic order has less symmetry than the atoms, and the modes are averaged over its domains, so any splitting that it causes is left out.", "The lines are at their harmonic, transverse frequencies. Stability away from Γ wasn't calculated. Intensities are areas, averaged over directions and for a mole of the formula as it's written. A relative one has the largest as 100, and is null where symmetry forbids the line. Only the main shares of the kinetic energy are given.", "The remaining notes are on the crystal's structure and ground state.", "r²SCAN+U can choose the wrong magnetic order, or give one to a crystal that really has none.", "A U can give moments to a compound with one d electron that really has none, as it does the metal SrVO₃, and VO₂, whose ions really pair.", "With a U, an order of the d orbitals can distort a crystal far more than it really does."], "structure": {"cell": {"a": 6.006, "b": 6.022, "c": 6.625, "alpha": 63.21, "beta": 78.73, "gamma": 60.62}, "sites": [["Sr", "1a", 0, 0, 0], ["Ti", "2i", 0.0101, 0.7191, 0.553], ["Ti", "2i", 0.4984, 0.2485, 0.5053], ["O", "2i", 0.155, 0.3245, 0.6807], ["O", "2i", 0.1575, 0.8432, 0.6777], ["O", "2i", 0.3058, 0.6842, 0.342], ["O", "2i", 0.319, 0.1868, 0.328]], "relaxed_in": "r²SCAN+U (U = 1.4 eV on Ti)", "starting_structure": "a calculated one from the Alexandria database"}, "values": {"infrared_active_lines": 18, "strongest_line_cm-1": 310, "its_intensity_km_per_mol": 2826, "total_intensity_km_per_mol": 14026, "highest_polar_longitudinal_frequency_cm-1": 765, "lines": [{"frequency_cm-1": 88, "symmetry": "Au", "relative_intensity": 2, "raman_active": false, "kinetic_energy": "Sr 73%, Ti 20%"}, {"frequency_cm-1": 104, "symmetry": "Au", "relative_intensity": 14, "raman_active": false, "kinetic_energy": "Sr 67%, Ti 17%, O 16%"}, {"frequency_cm-1": 128, "symmetry": "Au", "relative_intensity": 40, "raman_active": false, "kinetic_energy": "Ti 55%, O 31%"}, {"frequency_cm-1": 164, "symmetry": "Ag", "relative_intensity": null, "raman_active": true, "kinetic_energy": "Ti 92%"}, {"frequency_cm-1": 167, "symmetry": "Au", "relative_intensity": 4, "raman_active": false, "kinetic_energy": "Ti 65%, Sr 28%"}, {"frequency_cm-1": 182, "symmetry": "Ag", "relative_intensity": null, "raman_active": true, "kinetic_energy": "Ti 87%"}, {"frequency_cm-1": 215, "symmetry": "Au", "relative_intensity": 30, "raman_active": false, "kinetic_energy": "Sr 39%, Ti 36%, O 25%"}, {"frequency_cm-1": 217, "symmetry": "Ag", "relative_intensity": null, "raman_active": true, "kinetic_energy": "Ti 89%"}, {"frequency_cm-1": 222, "symmetry": "Ag", "relative_intensity": null, "raman_active": true, "kinetic_energy": "Ti 81%, O 19%"}, {"frequency_cm-1": 240, "symmetry": "Au", "relative_intensity": 35, "raman_active": false, "kinetic_energy": "O 55%, Ti 34%"}, {"frequency_cm-1": 301, "symmetry": "Ag", "relative_intensity": null, "raman_active": true, "kinetic_energy": "O 68%, Ti 32%"}, {"frequency_cm-1": 310, "symmetry": "Au", "relative_intensity": 100, "raman_active": false, "kinetic_energy": "O 70%, Ti 29%", "motion": "stretches Ti–O"}, {"frequency_cm-1": 313, "symmetry": "Ag", "relative_intensity": null, "raman_active": true, "kinetic_energy": "O 81%, Ti 19%"}, {"frequency_cm-1": 332, "symmetry": "Au", "relative_intensity": 32, "raman_active": false, "kinetic_energy": "O 54%, Ti 45%"}, {"frequency_cm-1": 352, "symmetry": "Ag", "relative_intensity": null, "raman_active": true, "kinetic_energy": "O 74%, Ti 26%"}, {"frequency_cm-1": 378, "symmetry": "Au", "relative_intensity": 21, "raman_active": false, "kinetic_energy": "O 90%", "motion": "stretches Ti–O"}, {"frequency_cm-1": 385, "symmetry": "Au", "relative_intensity": 39, "raman_active": false, "kinetic_energy": "O 80%, Ti 20%", "motion": "stretches Ti–O"}, {"frequency_cm-1": 387, "symmetry": "Ag", "relative_intensity": null, "raman_active": true, "kinetic_energy": "O 82%, Ti 18%"}, {"frequency_cm-1": 396, "symmetry": "Au", "relative_intensity": 30, "raman_active": false, "kinetic_energy": "O 84%, Ti 16%", "motion": "stretches Ti–O"}, {"frequency_cm-1": 398, "symmetry": "Ag", "relative_intensity": null, "raman_active": true, "kinetic_energy": "O 93%", "motion": "stretches Ti–O"}, {"frequency_cm-1": 404, "symmetry": "Ag", "relative_intensity": null, "raman_active": true, "kinetic_energy": "O 85%", "motion": "stretches Ti–O"}, {"frequency_cm-1": 418, "symmetry": "Ag", "relative_intensity": null, "raman_active": true, "kinetic_energy": "O 98%"}, {"frequency_cm-1": 432, "symmetry": "Au", "relative_intensity": 23, "raman_active": false, "kinetic_energy": "O 94%"}, {"frequency_cm-1": 459, "symmetry": "Ag", "relative_intensity": null, "raman_active": true, "kinetic_energy": "O 91%"}, {"frequency_cm-1": 471, "symmetry": "Au", "relative_intensity": 4, "raman_active": false, "kinetic_energy": "O 90%"}, {"frequency_cm-1": 490, "symmetry": "Ag", "relative_intensity": null, "raman_active": true, "kinetic_energy": "O 85%, Ti 15%"}, {"frequency_cm-1": 505, "symmetry": "Au", "relative_intensity": 55, "raman_active": false, "kinetic_energy": "O 86%", "motion": "stretches Ti–O"}, {"frequency_cm-1": 508, "symmetry": "Ag", "relative_intensity": null, "raman_active": true, "kinetic_energy": "O 88%", "motion": "stretches Ti–O"}, {"frequency_cm-1": 535, "symmetry": "Au", "relative_intensity": 33, "raman_active": false, "kinetic_energy": "O 78%, Ti 22%", "motion": "stretches Ti–O"}, {"frequency_cm-1": 553, "symmetry": "Ag", "relative_intensity": null, "raman_active": true, "kinetic_energy": "O 72%, Ti 28%", "motion": "stretches Ti–O"}, {"frequency_cm-1": 583, "symmetry": "Au", "relative_intensity": 12, "raman_active": false, "kinetic_energy": "O 78%, Ti 21%", "motion": "stretches Ti–O"}, {"frequency_cm-1": 595, "symmetry": "Au", "relative_intensity": 13, "raman_active": false, "kinetic_energy": "O 69%, Ti 31%", "motion": "stretches Ti–O"}, {"frequency_cm-1": 610, "symmetry": "Ag", "relative_intensity": null, "raman_active": true, "kinetic_energy": "O 70%, Ti 30%", "motion": "stretches Ti–O"}, {"frequency_cm-1": 614, "symmetry": "Ag", "relative_intensity": null, "raman_active": true, "kinetic_energy": "O 69%, Ti 31%", "motion": "stretches Ti–O"}, {"frequency_cm-1": 637, "symmetry": "Ag", "relative_intensity": null, "raman_active": true, "kinetic_energy": "O 94%"}, {"frequency_cm-1": 671, "symmetry": "Au", "relative_intensity": 10, "raman_active": false, "kinetic_energy": "O 90%", "motion": "stretches Ti–O"}]}, "ground_state": {"method": "r²SCAN+U", "program": "dft", "energy_above_hull_meV_per_atom": 78, "magnetic_order": "antiferromagnetic"}, "notes_on_the_results": {"notes": ["The Born charges, as means over directions and each element's atoms, are 2.73 for Sr, 3.93 for Ti and −2.31 for O. A line's dipole needn't follow from the mean Born charges, since their principal values run from 1.95 to 3.94 for Sr, from 1.23 to 6.40 for Ti and from −3.76 to −0.96 for O.", "The remaining notes are on the crystal's structure and ground state.", "The crystal's relaxation began in space group C2/m with 13 atoms in the primitive cell, and didn't keep that symmetry.", "Against the structure on which the magnetic orders were first compared, the lowest one's relaxation shifts atoms by up to 0.07 Å."]}, "run_times": {"this_property": ["r²SCAN+U finite-difference Γ-point phonons with their ground state (13 atoms, 5×5×5 k-mesh, spin-polarised): 23 min on 16 vCPUs (AMD EPYC).", "r²SCAN+U single point with Berry-phase polarisation, 79 runs (13 atoms, 6×6×6 k-mesh, spin-polarised): 86 s to 2.5 min each on 16 vCPUs, summing to 2.4 h.", "HSE06 single point (13 atoms, 48 k-points, spin-polarised): 12 min on 16 vCPUs (AMD EPYC).", "HSE06 DFPT permittivity and Born charges with their ground state (13 atoms, 48 k-points, further k-points of its own for the field's response, spin-polarised): 7.0 min on 32 vCPUs (AMD EPYC).", "Together these used 52 vCPU-hours."]}}